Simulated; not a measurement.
{"formula": "Ge3Sb4O12", "space_group": "I-43d", "property": "phonon spectrum", "method": {"name": "harmonic phonons by finite displacements in r²SCAN", "program": "The DFT code for the forces and phonopy 4.13 for the interpolation, with our own scripts for the force constants and sums", "known_error": "In our tests of r²SCAN on insulators without moments, the highest optical frequency at Γ, without any longitudinal shift, was typically 1.3% from the measured one (91 crystals) and the entropy at 298 K 1.2% (62), with nine in ten within about 6 and 4%, but one soft polar mode was 30% too low."}, "notes": ["The force constants are from frozen waves at 3 distinct wavevectors, on a superlattice that is at least 18 Å across.", "The LO–TO splitting is from Born charges and ε∞ found by perturbation theory with r²SCAN.", "The optical frequencies at Γ are without the shift of the longitudinal modes.", "The sums over the modes are given whether or not the crystal survives to each temperature, and leave out anharmonicity and thermal expansion.", "An instability between the calculated wavevectors could be missed, as could a weak one to a uniform strain.", "The Debye temperature is that of a Debye spectrum with the same mean frequency, and can lie far from the usual one, which rests on the sound waves.", "The dispersion's lines are in the reciprocal axes of the conventional cell, and run from Γ up to the wave that doubles the primitive cell. A point with * is interpolated, which is least sure for the lowest branches, and can make a real mode imaginary. At ζ = 0 the longitudinal modes have their shift for that direction. Only the lowest and the highest modes are listed, and … stands for the rest.", "The values leave out spin–orbit coupling.", "The remaining notes are on the crystal's structure and ground state.", "The gap in r²SCAN is typically 20 to 30% too narrow, by our tests."], "structure": {"cell": {"a": 10.553}, "sites": [["Ge", "12a", 0.375, 0, 0.25], ["Sb", "16c", 0.0979, 0.0979, 0.0979], ["O", "48e", 0.0337, 0.1189, 0.6786]], "relaxed_in": "r²SCAN", "starting_structure": "a calculated one from the Materials Project"}, "values": {"has_imaginary_modes": false, "highest_frequency_cm-1": 858, "optical_frequencies_at_gamma_cm-1": [66, 66, 66, 73, 73, 73, 86, 102, 102, 102, 107, 107, 111, 119, 119, 119, 120, 120, 120, 129, 129, 129, 133, 133, 150, 150, 150, 160, 160, 160, 161, 161, 161, 176, 176, 180, 180, 180, 202, 202, 202, 210, 210, 210, 238, 238, 243, 243, 243, 250, 262, 276, 276, 276, 283, 283, 283, 300, 300, 305, 305, 305, 333, 376, 379, 379, 379, 385, 387, 387, 387, 403, 403, 411, 411, 411, 411, 411, 411, 417, 417, 454, 454, 454, 465, 465, 465, 725, 725, 725, 738, 738, 744, 744, 744, 746, 746, 746, 791, 791, 791, 814, 814, 814, 835, 843, 848, 848, 849, 849, 849], "highest_longitudinal_frequency_at_gamma_cm-1": 857, "frequencies_at_zone_boundary_cm-1": {"N": [48, 48, 60, 60, 65, 65, 68, 68, 75, 75, 87, 87, 96, 96, 99, 99, 111, 111, 120, 120, 129, 129, 137, 137, 140, 140, 145, 145, 151, 151, 157, 157, 166, 166, 169, 169, 176, 176, 181, 181, 197, 197, 202, 202, 218, 218, 221, 221, 228, 228, 244, 244, 266, 266, 271, 271, 274, 274, 283, 283, 292, 292, 311, 311, 321, 321, 374, 374, 380, 380, 389, 389, 391, 391, 404, 404, 411, 411, 423, 423, 428, 428, 436, 436, 449, 449, 454, 454, 460, 460, 727, 727, 731, 731, 739, 739, 743, 743, 751, 751, 794, 794, 796, 796, 816, 816, 830, 830, 844, 844, 852, 852, 855, 855], "H": [59, 59, 59, 59, 69, 69, 69, 69, 69, 69, 86, 86, 96, 96, 96, 96, 96, 96, 136, 136, 136, 136, 136, 136, 144, 144, 144, 144, 155, 155, 155, 155, 155, 155, 161, 161, 191, 191, 191, 191, 191, 191, 206, 206, 206, 206, 220, 220, 220, 220, 220, 220, 272, 272, 272, 272, 272, 272, 280, 280, 316, 316, 316, 316, 316, 316, 390, 390, 390, 390, 390, 390, 402, 402, 402, 402, 408, 408, 408, 408, 408, 408, 447, 447, 447, 447, 447, 447, 462, 462, 737, 737, 737, 737, 737, 737, 738, 738, 738, 738, 791, 791, 809, 809, 809, 809, 809, 809, 856, 856, 856, 856, 856, 856]}, "dispersion_cm-1": {"(ζ, 0, 0)": {"ζ = 0": [0, 0, 0, 66, 66, 66, 73, 73, 75, 86, 102, 102, 102, 107, 107, 111, 119, 119, 119, 120, 120, 120, 129, 129, 129, 133, 133, 150, 150, 150, "…", 835, 843, 848, 848, 849, 849, 849, 857], "ζ = 1/2*": [39, 39, 54, 66, 66, 67, 71, 71, 74, 76, 84, 84, 94, 97, 100, 105, 110, 110, 122, 124, 124, "…", 849, 849, 851, 851, 856, 858], "ζ = 1": [59, 59, 59, 59, 69, 69, 69, 69, 69, 69, 85, 85, 96, 96, 96, 96, 96, 96, 136, 136, 136, 136, 136, 136, 144, 144, 144, 144, 155, 155, 155, 155, 155, 155, 161, 161, 191, 191, 191, 191, 191, 191, 206, 206, 206, 206, 220, 220, 220, 220, 220, 220, 272, 272, 272, 272, 272, 272, 280, 280, 316, 316, 316, 316, 316, 316, 390, 390, 390, 390, 390, 390, "…", 737, 737, 737, 737, 737, 737, 738, 738, 738, 738, 791, 791, 809, 809, 809, 809, 809, 809, 856, 856, 856, 856, 856, 856]}, "(ζ, ζ, 0)": {"ζ = 0": [0, 0, 0, 66, 66, 66, 73, 73, 75, 86, 102, 102, 102, 107, 107, 111, 119, 119, 119, 120, 120, 120, 129, 129, 129, 133, 133, 150, 150, 150, "…", 835, 843, 848, 848, 849, 849, 849, 857], "ζ = 1/4*": [27, 30, 41, 63, 66, 68, 70, 74, 74, 85, 87, 95, 95, 98, 106, "…", 845, 850, 852, 853, 856], "ζ = 1/2": [48, 48, 60, 60, 65, 65, 68, 68, 75, 75, 87, 87, 96, 96, 99, 99, 111, 111, 120, 120, 129, 129, 137, 137, 140, 140, 145, 145, 151, 151, "…", 816, 816, 830, 830, 844, 844, 852, 852, 855, 855]}, "(ζ, ζ, ζ)": {"ζ = 0": [0, 0, 0, 66, 66, 66, 73, 73, 75, 86, 102, 102, 102, 107, 107, 111, 119, 119, 119, 120, 120, 120, 129, 129, 129, 133, 133, 150, 150, 150, "…", 835, 843, 848, 848, 849, 849, 849, 857], "ζ = 1/2*": [41, 41, 60, 60, 60, 60, 71, 71, 83, 83, 83, 83, 101, 101, 101, 101, 115, 115, 119, 119, 129, 129, 129, 129, 129, 129, 148, 148, 148, 148, 163, 163, 163, 163, 170, 170, 176, 176, 191, 191, 191, 191, 198, 198, "…", 750, 750, 795, 795, 795, 795, 827, 827, 827, 827, 837, 837, 854, 854, 854, 854], "ζ = 1": [59, 59, 59, 59, 69, 69, 69, 69, 69, 69, 85, 85, 96, 96, 96, 96, 96, 96, 136, 136, 136, 136, 136, 136, 144, 144, 144, 144, 155, 155, 155, 155, 155, 155, 161, 161, 191, 191, 191, 191, 191, 191, 206, 206, 206, 206, 220, 220, 220, 220, 220, 220, 272, 272, 272, 272, 272, 272, 280, 280, 316, 316, 316, 316, 316, 316, 390, 390, 390, 390, 390, 390, "…", 737, 737, 737, 737, 737, 737, 738, 738, 738, 738, 791, 791, 809, 809, 809, 809, 809, 809, 856, 856, 856, 856, 856, 856]}}, "density_of_states": {"bin_width_cm-1": 50, "percent_of_modes": [2, 11, 12, 12, 8, 8, 4, 7, 10, 4, 0, 0, 0, 0, 8, 4, 6, 4]}, "mean_frequency_cm-1": 354, "mean_frequency_by_element_cm-1": {"Ge": 298, "Sb": 162, "O": 432}, "debye_temperature_of_the_mean_frequency_K": 679, "widest_gap_cm-1": 257, "branch_groups": [{"branches": 66, "range_cm-1": [0, 333], "kinetic_energy_percent": {"O": 48, "Sb": 33, "Ge": 19}}, {"branches": 24, "range_cm-1": [373, 468], "kinetic_energy_percent": {"O": 79, "Ge": 14}}, {"branches": 10, "range_cm-1": [725, 751], "kinetic_energy_percent": {"O": 88, "Ge": 11}}, {"branches": 14, "range_cm-1": [791, 858], "kinetic_energy_percent": {"O": 92}}], "zero_point_energy_meV_per_atom": 65.8, "vibrational_free_energy_meV_per_atom": {"50 K": 66, "100 K": 63, "200 K": 52, "298 K": 32, "600 K": -63, "1000 K": -244}, "vibrational_entropy_J_per_K_mol_atoms": {"50 K": 2.1, "100 K": 6.7, "200 K": 15.4, "298 K": 22.3, "600 K": 37.2, "1000 K": 49.3}, "isochoric_heat_capacity_J_per_K_mol_atoms": {"50 K": 4.1, "100 K": 9.4, "200 K": 15.7, "298 K": 19.1, "600 K": 23.0, "1000 K": 24.2}, "isochoric_specific_heat_at_298_K_J_per_g_K": 0.404, "mean_on_site_force_constant_N_per_m": {"Ge": 563, "Sb": 288, "O": 239}, "rms_displacement_along_one_axis_at_298_K_Å": {"Ge": 0.079, "Sb": 0.084, "O": 0.111}, "rms_displacement_along_one_axis_at_0_K_Å": {"Ge": 0.037, "Sb": 0.035, "O": 0.063}}, "ground_state": {"method": "r²SCAN", "program": "dft", "energy_above_hull_meV_per_atom": 8, "magnetic_order": "none"}, "notes_on_the_results": {"notes": ["The zone's boundary is listed only where a wave doubles the cell. The softest mode there has 62% of its kinetic energy on Sb, 19% on O and 18% on Ge, and moves the atoms mostly across the wavevector."]}, "run_times": {"this_property": ["r²SCAN single point (38 atoms, 32 k-points): 49 s on 4 vCPUs (AMD EPYC).", "r²SCAN single point, 44 runs: from 23 s (38 atoms, 32 k-points) to 67 s (76 atoms, 16 k-points) on 16 vCPUs (AMD EPYC), summing to 33 min.", "r²SCAN DFPT permittivity and Born charges with their ground state (38 atoms, 3×3×3 k-mesh, further k-points of its own for the field's response): 40 s on 16 vCPUs (AMD EPYC).", "phonopy, phonon spectrum and thermal properties from given force constants (38 atoms): 5 s on 4 vCPUs (AMD EPYC).", "phonopy, phonon density of states from given force constants (38 atoms): 2 s on 4 vCPUs (AMD EPYC).", "phonopy, phonon dispersion from given force constants (38 atoms): 3 s on 4 vCPUs (AMD EPYC).", "Together these used 9.1 vCPU-hours."]}}